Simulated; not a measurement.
{"material": "TeO₂ on BiOI", "family": "stacked monolayers of unlike semiconductors", "design": {"first": "BiOI", "second": "TeO2"}, "what": "The band offsets of one monolayer on another. The barrier for an electron is the second sheet's conduction edge less the first's, and for a hole the first's valence edge less the second's. Where a sheet's two faces are of different elements, the one named last faces the other sheet. A polar sheet's free structure may be given either way up. No sheet's stability was tested. Structures are Cartesian, in Å.", "method": "The programs are VASP 6.6.1 (our patched build r9) and our DFT code, both without spin polarisation. Each free sheet is relaxed in r²SCAN+rVV10 in VASP, within its structure type, after a rough relaxation in PBEsol. Its band edges against the vacuum are from HSE06 in VASP, plus a shift by spin–orbit coupling. Its r²SCAN edges, which are given for comparison, are also VASP's, without the coupling. For BiOI, the spin–orbit shift is the difference between HSE06's bands with and without the coupling, in our DFT code. That sheet's bands are then interpolated onto a finer k-mesh, with the help of r²SCAN's bands with the coupling, also from our DFT code. For TeO₂, the spin–orbit shift is from r²SCAN in VASP. A slightly strained common cell gives the spacing, the binding and the dipole that joining makes, which is added to the offsets. The stack is relaxed in r²SCAN+rVV10 in VASP, with no dipole correction. Its binding and dipole are from single points in r²SCAN+rVV10 in our DFT code, with a dipole correction and without spin–orbit coupling. The common cell stands for a twisted or incommensurate stack, on which the spacing and binding depend. The sheets' mixing of states and screening of each other are left out, as are excitons, and an alloy is one ordered cell. The check against measurements used only VASP, with spin–orbit shifts from r²SCAN, so the steps in our DFT code are untested against measurement.", "check_against_measurements": {"summary": "No barrier for electrons was scored against a measurement in this family. Five between dichalcogenides of Mo, W or Pt were missed by 0.07 eV on average (Baranowski 2017, Li 2021, Catanzaro 2023, Zhao 2024, Zhang 2025). The one that was found for another sheet, from MoS₂ into BN, is converted from two measurements for holes that disagree (Xing 2020, Huberich 2026), and the calculation is 1.3 eV under their mean. The barrier for holes failed its check, mostly through doubtful measurements that it missed by up to 2.8 eV, as from WSe₂ into SnS₂ (Zribi 2019). It was 0.4 to 0.5 eV too small into BN from three dichalcogenides (Ulstrup 2019, Sushko 2020, Magorrian 2022), and 0.4 too large from MoSe₂ into PbI₂ (Xiao 2020). From WS₂ into GaS it is 0.97 eV, against 0.58 for stoichiometric GaS and 0.92 for a sulphur-poor film (Lu 2021). The least change below is a guess from those misses. No binding energy was checked.", "properties": {"barrier for electrons": {"bar": "unchecked", "least_change_taken_as_resolved": "0.6 eV"}}, "failed": {"barrier for holes": "an error in a change of 1.12 eV, against a bar of 0.35 and 1.07 for predicting no change, mostly through three doubtful measurements among nine"}}, "caution": "Some of these results are doubtful; see the notes after them.", "first": {"name": "BiOI", "formula": "BiOI", "structure_type": "square, like PbFCl", "edges_against_the_facing_vacuum_eV": {"r2SCAN": {"valence": -6.579, "conduction": -4.633}, "HSE06": {"valence": -6.897, "conduction": -4.55}, "HSE06_with_spin_orbit_shift": {"valence": -6.766, "conduction": -4.828}}, "edges_in_this_cell's_zone": ["0.72 Å⁻¹ from Γ", "Γ"], "gap_eV": 1.938, "least_direct_gap_eV": 2.121, "vacuum_rise_from_far_to_facing_side_eV": 0.0, "before_relaxing": {"symbols": ["I", "Bi", "O", "O", "Bi", "I"], "cell": [[3.876, 0.0, 0.0], [0.0, 3.876, 0.0], [0.0, 0.0, 19.9368]], "positions": [[0.0, 1.938, 7.0], [1.938, 0.0, 8.76], [0.0, 0.0, 9.9684], [1.938, 1.938, 9.9684], [0.0, 1.938, 11.1768], [1.938, 0.0, 12.9368]]}, "relaxed": {"symbols": ["I", "Bi", "O", "O", "Bi", "I"], "cell": [[3.985618, 0.0, 0.0], [0.0, 3.985618, 0.0], [0.0, 0.0, 20.15676]], "positions": [[0.0, 1.992809, 7.0], [1.992809, 0.0, 8.855105], [0.0, 0.0, 10.07838], [1.992809, 1.992809, 10.07838], [0.0, 1.992809, 11.301655], [1.992809, 0.0, 13.15676]]}}, "second": {"name": "TeO2", "formula": "TeO2", "structure_type": "as in tellurite", "edges_against_the_facing_vacuum_eV": {"r2SCAN": {"valence": -6.157, "conduction": -3.107}, "HSE06": {"valence": -6.6, "conduction": -2.851}, "HSE06_with_spin_orbit_shift": {"valence": -6.601, "conduction": -2.936}}, "edges_in_this_cell's_zone": ["Γ", "Γ"], "gap_eV": 3.665, "least_direct_gap_eV": 3.665, "vacuum_rise_from_far_to_facing_side_eV": -0.0, "before_relaxing": {"symbols": ["Te", "Te", "O", "O", "O", "O", "O", "O", "Te", "Te", "O", "O"], "cell": [[5.464, 0.0, 0.0], [0.0, 5.607, 0.0], [0.0, 0.0, 18.18818]], "positions": [[5.324668, 4.923507, 10.516627], [0.139332, 0.683493, 7.671553], [4.715432, 4.608954, 8.769145], [4.250992, 3.285702, 11.18818], [0.748568, 0.998046, 9.419035], [3.945008, 0.482202, 11.18818], [1.518992, 5.124798, 7.0], [1.213008, 2.321298, 7.0], [2.871332, 2.120007, 10.516627], [2.592668, 3.486993, 7.671553], [1.983432, 3.801546, 9.419035], [3.480568, 1.805454, 8.769145]]}, "relaxed": {"symbols": ["Te", "Te", "O", "O", "O", "O", "O", "O", "Te", "Te", "O", "O"], "cell": [[5.192909, 0.0, 0.0], [0.0, 5.571095, 0.0], [0.0, 0.0, 17.974703]], "positions": [[5.083525, 4.874988, 10.424034], [0.109384, 0.696107, 7.550669], [4.474066, 4.613458, 8.643875], [4.180796, 3.175455, 10.974703], [0.718843, 0.957636, 9.330829], [3.608567, 0.389907, 10.974703], [1.584341, 5.181187, 7.0], [1.012113, 2.39564, 7.0], [2.705839, 2.08944, 10.424034], [2.48707, 3.481654, 7.550669], [1.877612, 3.743184, 9.330829], [3.315297, 1.827911, 8.643875]]}}, "alignment": "type II, with electrons in BiOI and holes in TeO₂, 1.77 eV apart", "barriers_from_first_into_second_eV": {"electron": 1.898, "hole": -0.171}, "stack": {"principal_strains": [[0.0211, -0.0143], [0.015, -0.0199]], "spacing_A": 3.282, "rigid_binding_meV_per_A2": 12.8, "rise_of_second_sheet_by_the_dipole_eV": 0.006, "before_relaxing": {"symbols": ["I", "Bi", "O", "O", "Bi", "I", "I", "Bi", "O", "O", "Bi", "I", "I", "Bi", "O", "O", "Bi", "I", "I", "Bi", "O", "O", "Bi", "I", "I", "Bi", "O", "O", "Bi", "I", "I", "Bi", "O", "O", "Bi", "I", "I", "Bi", "O", "O", "Bi", "I", "I", "Bi", "O", "O", "Bi", "I", "I", "Bi", "O", "O", "Bi", "I", "Te", "Te", "O", "O", "O", "O", "O", "O", "Te", "Te", "O", "O", "Te", "Te", "O", "O", "O", "O", "O", "O", "Te", "Te", "O", "O", "Te", "Te", "O", "O", "O", "O", "O", "O", "Te", "Te", "O", "O", "Te", "Te", "O", "O", "O", "O", "O", "O", "Te", "Te", "O", "O", "Te", "Te", "O", "O", "O", "O", "O", "O", "Te", "Te", "O", "O"], "cell": [[11.871577, 0.0, 0.0], [0.342903, 12.121178, 0.0], [0.0, 0.0, 27.317463]], "positions": [[0.05715, 2.020196, 7.0], [1.978596, 0.0, 8.855105], [0.0, 0.0, 10.07838], [2.035747, 2.020196, 10.07838], [0.05715, 2.020196, 11.301655], [1.978596, 0.0, 13.15676], [0.171451, 6.060589, 7.0], [2.092897, 4.040393, 8.855105], [0.114301, 4.040393, 10.07838], [2.150047, 6.060589, 10.07838], [0.171451, 6.060589, 11.301655], [2.092897, 4.040393, 13.15676], [0.285752, 10.100981, 7.0], [2.207198, 8.080785, 8.855105], [0.228602, 8.080785, 10.07838], [2.264348, 10.100981, 10.07838], [0.285752, 10.100981, 11.301655], [2.207198, 8.080785, 13.15676], [4.014343, 2.020196, 7.0], [5.935788, 0.0, 8.855105], [3.957192, 0.0, 10.07838], [5.992939, 2.020196, 10.07838], [4.014343, 2.020196, 11.301655], [5.935788, 0.0, 13.15676], [4.128644, 6.060589, 7.0], [6.050089, 4.040393, 8.855105], [4.071493, 4.040393, 10.07838], [6.10724, 6.060589, 10.07838], [4.128644, 6.060589, 11.301655], [6.050089, 4.040393, 13.15676], [4.242945, 10.100981, 7.0], [6.16439, 8.080785, 8.855105], [4.185794, 8.080785, 10.07838], [6.221541, 10.100981, 10.07838], [4.242945, 10.100981, 11.301655], [6.16439, 8.080785, 13.15676], [7.971535, 2.020196, 7.0], [9.892981, 0.0, 8.855105], [7.914385, 0.0, 10.07838], [9.950131, 2.020196, 10.07838], [7.971535, 2.020196, 11.301655], [9.892981, 0.0, 13.15676], [8.085836, 6.060589, 7.0], [10.007282, 4.040393, 8.855105], [8.028685, 4.040393, 10.07838], [10.064432, 6.060589, 10.07838], [8.085836, 6.060589, 11.301655], [10.007282, 4.040393, 13.15676], [8.200137, 10.100981, 7.0], [10.121582, 8.080785, 8.855105], [8.142986, 8.080785, 10.07838], [10.178733, 10.100981, 10.07838], [8.200137, 10.100981, 11.301655], [10.121582, 8.080785, 13.15676], [3.233866, 5.573222, 16.893429], [9.600614, 6.887956, 19.766794], [3.901033, 5.516312, 18.673588], [4.813598, 6.630883, 16.34276], [8.933447, 6.944867, 17.986634], [6.585051, 8.787982, 16.34276], [6.24943, 3.673196, 20.317463], [8.020882, 5.830294, 20.317463], [6.632467, 6.887469, 16.893429], [6.202013, 5.573709, 19.766794], [6.633381, 5.061586, 17.986634], [6.201098, 7.399592, 18.673588], [0.722389, 0.724751, 16.893429], [7.089137, 2.039485, 19.766794], [1.389556, 0.667841, 18.673588], [2.302121, 1.782412, 16.34276], [6.421971, 2.096396, 17.986634], [4.073575, 3.939511, 16.34276], [4.080856, 10.945902, 20.317463], [5.509405, 0.981823, 20.317463], [4.12099, 2.038998, 16.893429], [3.690537, 0.725238, 19.766794], [4.121905, 0.213114, 17.986634], [3.689622, 2.551121, 18.673588], [10.425393, 7.997458, 16.893429], [4.920563, 9.312191, 19.766794], [11.09256, 7.940547, 18.673588], [12.005124, 9.055119, 16.34276], [4.253397, 9.369102, 17.986634], [1.905001, 11.212218, 16.34276], [1.56938, 6.097431, 20.317463], [3.340832, 8.25453, 20.317463], [1.952417, 9.311705, 16.893429], [1.521963, 7.997945, 19.766794], [1.953331, 7.485821, 17.986634], [1.521048, 9.823828, 18.673588], [7.913916, 3.148986, 16.893429], [2.409087, 4.46372, 19.766794], [8.581083, 3.092076, 18.673588], [9.493648, 4.206648, 16.34276], [1.74192, 4.520631, 17.986634], [11.265101, 6.363747, 16.34276], [10.92948, 1.24896, 20.317463], [0.829355, 3.406059, 20.317463], [11.312517, 4.463234, 16.893429], [10.882063, 3.149474, 19.766794], [11.313431, 2.63735, 17.986634], [10.881148, 4.975357, 18.673588], [5.745342, 10.421693, 16.893429], [12.11209, 11.736427, 19.766794], [6.412509, 10.364783, 18.673588], [7.325074, 11.479354, 16.34276], [11.444924, 11.793338, 17.986634], [8.753625, 1.515276, 16.34276], [8.760906, 8.521667, 20.317463], [10.532358, 10.678765, 20.317463], [9.143943, 11.73594, 16.893429], [8.71349, 10.42218, 19.766794], [9.144858, 9.910057, 17.986634], [8.712575, 12.248063, 18.673588]]}, "relaxed": {"symbols": ["I", "Bi", "O", "O", "Bi", "I", "I", "Bi", "O", "O", "Bi", "I", "I", "Bi", "O", "O", "Bi", "I", "I", "Bi", "O", "O", "Bi", "I", "I", "Bi", "O", "O", "Bi", "I", "I", "Bi", "O", "O", "Bi", "I", "I", "Bi", "O", "O", "Bi", "I", "I", "Bi", "O", "O", "Bi", "I", "I", "Bi", "O", "O", "Bi", "I", "Te", "Te", "O", "O", "O", "O", "O", "O", "Te", "Te", "O", "O", "Te", "Te", "O", "O", "O", "O", "O", "O", "Te", "Te", "O", "O", "Te", "Te", "O", "O", "O", "O", "O", "O", "Te", "Te", "O", "O", "Te", "Te", "O", "O", "O", "O", "O", "O", "Te", "Te", "O", "O", "Te", "Te", "O", "O", "O", "O", "O", "O", "Te", "Te", "O", "O"], "cell": [[11.871577, 0.0, 0.0], [0.342903, 12.121178, 0.0], [0.0, 0.0, 27.421256]], "positions": [[11.928395, 2.020382, 7.002258], [1.976935, -8.6e-05, 8.855539], [-0.003158, -0.004085, 10.089299], [2.036261, 2.023251, 10.059188], [11.930271, 2.023682, 11.295038], [1.984785, 0.007115, 13.125319], [12.042394, 6.06023, 7.000953], [2.097083, 4.04188, 8.857412], [11.988296, 4.043027, 10.089045], [2.149839, 6.061631, 10.062954], [12.043213, 6.050764, 11.297523], [2.086037, 4.041453, 13.171291], [12.157759, 10.101762, 7.0], [2.204484, 8.078407, 8.857684], [0.230367, 8.081647, 10.093321], [2.265539, 10.099922, 10.061296], [12.159811, 10.10746, 11.294719], [2.208009, 8.076129, 13.16959], [4.013898, 2.019109, 7.000882], [5.939257, 0.001351, 8.854925], [3.958299, 0.000807, 10.088748], [5.99317, 2.020354, 10.061387], [4.012179, 2.010747, 11.29692], [5.924413, 0.008433, 13.151951], [4.129756, 6.061954, 7.000232], [6.045732, 4.039797, 8.856277], [4.072696, 4.043124, 10.092139], [6.107334, 6.057518, 10.05772], [4.13113, 6.0642, 11.296994], [6.05537, 4.043469, 13.1759], [4.243662, 10.101105, 7.0026], [6.163147, 8.080191, 8.85621], [4.18232, 8.07911, 10.090547], [6.221352, 10.103357, 10.058382], [4.243364, 10.104965, 11.292935], [6.159728, 8.073944, 13.117863], [7.971325, 2.020749, 7.000082], [9.890912, 0.000539, 8.856552], [7.91396, 0.001284, 10.092651], [9.948708, 2.017603, 10.060378], [7.970601, 2.025688, 11.293474], [9.902178, -0.001637, 13.160236], [8.085355, 6.060334, 7.002706], [10.005716, 4.0415, 8.856851], [8.02648, 4.036903, 10.090345], [10.064987, 6.061983, 10.059206], [8.083223, 6.061175, 11.294434], [10.017531, 4.035659, 13.116826], [8.199017, 10.100499, 7.001614], [10.126243, 8.080195, 8.858455], [8.144425, 8.081968, 10.090155], [10.178117, 10.101184, 10.064221], [8.197364, 10.09695, 11.292931], [10.113376, 8.079574, 13.144174], [3.233475, 5.580795, 16.978862], [9.594855, 6.880813, 19.863488], [3.890554, 5.555882, 18.761123], [4.828799, 6.642048, 16.414384], [8.941951, 6.903404, 18.082008], [6.600114, 8.809161, 16.450724], [6.24643, 3.654336, 20.416787], [8.004244, 5.816224, 20.41958], [6.637876, 6.887984, 16.982242], [6.195833, 5.567862, 19.860618], [6.59442, 5.044935, 18.077507], [6.234676, 7.409397, 18.764997], [0.72122, 0.733648, 16.983971], [7.087362, 2.032791, 19.860636], [1.380307, 0.708334, 18.764567], [2.315585, 1.798001, 16.423006], [6.4292, 2.054055, 18.077992], [4.077711, 3.960226, 16.424146], [4.076517, 10.926861, 20.415032], [5.494516, 0.967573, 20.416652], [4.12635, 2.046135, 16.977912], [3.688757, 0.719114, 19.85595], [4.090181, 0.198316, 18.072501], [3.727767, 2.564926, 18.76097], [10.429804, 8.005824, 16.986506], [4.918554, 9.306011, 19.862033], [11.08944, 7.974553, 18.768333], [12.021554, 9.06991, 16.418712], [4.263415, 9.329529, 18.079835], [1.908004, 11.231038, 16.441249], [1.567418, 6.076857, 20.41826], [3.328508, 8.23975, 20.4163], [1.957662, 9.315809, 16.985177], [1.518416, 7.992022, 19.860831], [1.916022, 7.468468, 18.078219], [1.552847, 9.834644, 18.768612], [7.911172, 3.154996, 16.985813], [2.406366, 4.457756, 19.858868], [8.56803, 3.125773, 18.769435], [9.499903, 4.232466, 16.460548], [1.749285, 4.479817, 18.076052], [11.267836, 6.382799, 16.418601], [10.929107, 1.230494, 20.418826], [0.816736, 3.392709, 20.418456], [11.318421, 4.471194, 16.987026], [10.879784, 3.143303, 19.860836], [11.27722, 2.620749, 18.078774], [10.925166, 4.990863, 18.770525], [5.746666, 10.428189, 16.988246], [12.110772, 11.73088, 19.861263], [6.400195, 10.407973, 18.771525], [7.343213, 11.487434, 16.435286], [11.452797, 11.759813, 18.079147], [8.750141, 1.536002, 16.415943], [8.758298, 8.503464, 20.421256], [10.519426, 10.667912, 20.419298], [9.151059, 11.74084, 16.988999], [8.709976, 10.417338, 19.864735], [9.108146, 9.894921, 18.085399], [8.405616, 0.145478, 18.769579]]}}, "notes_on_the_results": {"warnings": ["One barrier is too near zero for this method to settle the type of alignment."]}, "run_times": ["HSE06 bands of a free sheet in our DFT code, on 12×12 k-points (6 atoms): 47 s on 16 vCPUs (AMD EPYC).", "HSE06 bands of a free sheet with spin–orbit coupling in our DFT code, on 12×12 k-points (6 atoms): 1,069 s on 16 vCPUs (AMD EPYC).", "r²SCAN bands of a free sheet with spin–orbit coupling in our DFT code, on 24×24 k-points (6 atoms): 34 s on 16 vCPUs (AMD EPYC).", "single point in r²SCAN+rVV10, in our DFT code, 3 runs (54 to 114 atoms): 23 to 47 s each on 16 vCPUs (AMD EPYC)."]}